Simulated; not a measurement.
{"formula": "Ti2NbV2B6", "space_group": "Cmmm", "property": "Bader charges", "method": {"name": "r²SCAN, with Bader's analysis of the density", "program": "our DFT code", "known_error": "In our tests on over 100 crystals, our DFT code's and VASP's mean charges of an element differed by 0.01 e in the median, and by about 0.3 e at most, in perchlorates, where our DFT code's match a calculation with all the electrons."}, "notes": ["Sites are numbered by element in the order of the structure's list, and are given only where an element's atoms differ by 0.05 e or more.", "A Bader charge is not an oxidation state: in a salt it's usually smaller, and in an alloy it also counts how the atoms share the space.", "Our own script averages the atoms' charges, and gives any maximum of the density on a bond between two like atoms of a non-metal or metalloid to those atoms.", "Electrons between the atoms, as in an electride, count as an atom's unless the density has a maximum there."], "values": {"mean_charges_e": {"Ti": 1.43, "Nb": 1.46, "V": 0.96, "B": -1.04}, "charges_of_unlike_sites_e": {"B1": -0.86, "B2": -1.03, "B3": -1.23}, "mean_basin_volumes_Å3": {"Ti": 8.9, "Nb": 10.9, "V": 10.1, "B": 9.5}}, "structure": {"cell": {"a": 3.037, "b": 21.887, "c": 3.179}, "sites": [["Ti", "4i", 0, 0.3066, 0], ["Nb", "2c", 0.5, 0, 0.5], ["V", "4j", 0, 0.1148, 0.5], ["B", "4i", 0, 0.0426, 0], ["B", "4i", 0, 0.4142, 0], ["B", "4j", 0, 0.2278, 0.5]], "relaxed_in": "r²SCAN", "starting_structure": "a calculated one from the Open Quantum Materials Database"}, "ground_state": {"method": "r²SCAN", "program": "our DFT code", "energy_above_hull_meV_per_atom": 64, "magnetic_order": "none"}, "run_times": {"this_property": ["Our DFT code, r²SCAN single point with Bader charges (11 atoms, 960 k-points): 73 s on 4 vCPUs (Intel Xeon)."]}}